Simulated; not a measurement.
{"formula": "Nb2VW3Mo6", "space_group": "Immm", "property": "Bader charges", "method": {"name": "r²SCAN, with Bader's analysis of the density", "program": "our DFT code", "known_error": "In our tests on over 100 crystals, our DFT code's and VASP's mean charges of an element differed by 0.01 e in the median, and by about 0.3 e at most, in perchlorates, where our DFT code's match a calculation with all the electrons."}, "notes": ["A Bader charge is not an oxidation state: in a salt it's usually smaller, and in an alloy it also counts how the atoms share the space.", "Our own script averages the atoms' charges, and gives any maximum of the density on a bond between two like atoms of a non-metal or metalloid to those atoms.", "Electrons between the atoms, as in an electride, count as an atom's unless the density has a maximum there.", "The values leave out spin–orbit coupling."], "values": {"mean_charges_e": {"Nb": 0.68, "V": 0.78, "W": -0.44, "Mo": -0.13}, "mean_basin_volumes_Å3": {"Nb": 14.0, "V": 10.7, "W": 18.0, "Mo": 16.2}}, "structure": {"cell": {"a": 4.483, "b": 8.942, "c": 9.482}, "sites": [["Nb", "4i", 0, 0, 0.3316], ["V", "2a", 0, 0, 0], ["W", "2d", 0.5, 0, 0.5], ["W", "4j", 0.5, 0, 0.1629], ["Mo", "4h", 0, 0.2543, 0.5], ["Mo", "8l", 0, 0.2498, 0.1653]], "relaxed_in": "r²SCAN", "starting_structure": "a calculated one from the Alexandria database"}, "ground_state": {"method": "r²SCAN", "program": "our DFT code", "energy_above_hull_meV_per_atom": 39, "magnetic_order": "none"}, "run_times": {"this_property": ["Our DFT code, r²SCAN single point with Bader charges (12 atoms, 540 k-points): 19 s on 16 vCPUs (AMD EPYC)."]}}